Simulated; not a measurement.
{"formula": "FeCuSb", "space_group": "C2/m", "property": "altermagnetism and spin splitting", "method": {"name": "r²SCAN", "program": "dft", "known_error": "Its classing of a given order agreed with a second analysis for all 137 antiferromagnets in our tests, so it is as sure as the calculated order and structure."}, "notes": ["The values leave out spin–orbit coupling.", "The remaining notes are on the crystal's structure and ground state.", "r²SCAN puts the magnetic metals Cr, Fe and Co too low in energy beside many of their compounds, so one that has been made can seem unstable, most of all where that element is among its competing phases.", "r²SCAN can give a metal moments that are too large, or that the real one lacks, and can choose the wrong order."], "caution": "The crystal's structure or ground state is in some doubt; see the notes after the results.", "structure": {"cell": {"a": 7.407, "b": 3.97, "c": 7.289, "beta": 112.43}, "sites": [["Fe", "4i", 0.1417, 0, 0.3949], ["Cu", "2a", 0, 0, 0], ["Cu", "2d", 0, 0.5, 0.5], ["Sb", "4i", 0.2475, 0, 0.7867]], "relaxed_in": "r²SCAN", "starting_structure": "a calculated one from the Alexandria database"}, "values": {"is_altermagnet": false, "largest_spin_moment_within_a_sphere_μB": 2.68}, "measured": ["Measured on CuFeSb (P4/nmm): ordered moment 1.5 μB (for Fe, neutron powder diffraction)."], "ground_state": {"method": "r²SCAN", "program": "dft", "energy_above_hull_meV_per_atom": 113, "magnetic_order": "antiferromagnetic"}, "notes_on_the_results": {"notes": ["In the calculated order, spins are parallel out to 2.64 Å, and opposed in all of the Fe–Fe pairs at 3.03 Å and in none at 3.97 Å. The real crystal's pattern can be another.", "It isn't an altermagnet, since a translation takes one spin's atoms to the other's, which makes the two spins' bands the same at every k-point. None of the orders that were searched is one.", "The remaining notes are on the crystal's structure and ground state.", "The crystal's relaxation began in space group R-3m with 6 atoms in the primitive cell, and didn't keep that symmetry.", "Against the structure on which the magnetic orders were first compared, the lowest one's relaxation strains the crystal by up to 4.9% and shifts atoms by up to 0.11 Å."]}}